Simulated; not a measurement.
{"formula": "CeFe2Cl8", "space_group": "C2/m", "property": "band gap", "method": {"name": "HSE06, without phonons or spin–orbit coupling", "program": "dft", "known_error": "In our tests on 44 magnetic insulators of 3d metals, HSE06 missed the measured gap, mostly an edge of absorption, by 0.7 eV on average, and was usually too wide."}, "notes": ["Whether the gap is direct is judged in the zone of the magnetic cell, which is twice as large as the crystal's primitive cell and folds its bands.", "HSE06 can hold up moments and open a false gap in a compound that is really a metal, as many with one d electron or a mixed valence are.", "The remaining notes are on the crystal's structure and ground state.", "r²SCAN leaves the 4f electron of trivalent Ce at the Fermi level, which can make an insulator a metal. A partly filled 4f shell has several states in r²SCAN, and a calculation can end in one that is up to 0.1 eV per atom above the lowest.", "r²SCAN+U+rVV10 can choose the wrong magnetic order, or give one to a crystal that really has none."], "values": {"band_gap_eV": 0.41, "gap_type": "indirect", "least_direct_gap_eV": 0.5, "sizes_of_the_largest_moments_within_atomic_spheres_μB": {"Fe": 3.66, "Ce": 0.77, "Cl": 0.13}}, "structure": {"cell": {"a": 12.996, "b": 7.384, "c": 6.226, "beta": 93.14}, "sites": [["Ce", "2a", 0, 0, 0], ["Fe", "4i", 0.1881, 0, 0.6298], ["Cl", "4i", 0.1747, 0, 0.2547], ["Cl", "4i", 0.3477, 0, 0.7545], ["Cl", "8j", 0.0874, 0.2398, 0.7448]], "relaxed_in": "r²SCAN+U+rVV10 (U = 2.5 eV on Fe)", "starting_structure": "a calculated one from the Alexandria database"}, "ground_state": {"method": "r²SCAN+U+rVV10", "program": "dft", "energy_above_hull_meV_per_atom": 140, "band_gap_eV": 0.41, "magnetic_order": "antiferromagnetic"}, "run_times": {"this_property": ["HSE06 single point with band energies, 2 runs (22 atoms, 18 k-points, bands at 6 k-points, spin-polarised): 13 to 14 min each on 32 vCPUs (Intel Xeon).", "PBEsol+U single point, 2 runs (22 atoms, 4 k-points, spin-polarised): 15 to 16 s each on 4 vCPUs (AMD EPYC).", "PBEsol+U search for the lowest filling of the orbitals (22 atoms, 4 k-points, spin-polarised, light settings): 46 s on 4 vCPUs (AMD EPYC).", "Together these used 14 vCPU-hours."]}}